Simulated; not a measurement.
{"formula": "Ti6MnAl3", "space_group": "P2_1/m", "property": "relaxed structure and formation energy", "method": {"name": "r²SCAN", "program": "dft", "known_error": "On magnetic metals in our tests, it missed measured formation enthalpies by 0.08 eV per atom and volumes by 2% on average. Its competing phases and elements may have used any of our builds. Put on one zero, their energies agreed within 0.13 meV per atom in nine of ten, but about one magnetic run in fifty ended in another state."}, "notes": ["A learned potential took the relaxation's first steps, and DFT finished it. No distortion of lower symmetry was looked for, except any that an order of spins or orbitals brings, so the crystal may be unstable against one.", "The hull is built from a list of measured and predicted phases of these elements, in the same method. Most of those were relaxed by a learned potential and then loosely by DFT, which in a few left the potential's cell as it was.", "In our tests the cohesive energies of 22 transition metals missed by 0.4 eV per atom on average, and a compound carries its elements' errors in proportion.", "The states at the Fermi level are averaged over about 0.1 eV.", "A label such as Ti1 counts that element's sites, in the structure's order.", "The formation energy is relative to ω-Ti (lower in r²SCAN than its usual form), antiferromagnetic δ-Mn (lower in r²SCAN than its usual form) and fcc Al.", "Our list of phases has no other structure of this formula, so none was compared.", "r²SCAN can give a metal moments that are too large, or that the real one lacks, and can choose the wrong order."], "structure": {"cell": {"a": 7.683, "b": 4.607, "c": 10.143, "beta": 114.66}, "sites": [["Ti", "2e", 0.0422, 0.25, 0.4333], ["Ti", "2e", 0.2507, 0.25, 0.0366], ["Ti", "2e", 0.3469, 0.25, 0.3449], ["Ti", "2e", 0.4326, 0.25, 0.6375], ["Ti", "2e", 0.6388, 0.25, 0.2271], ["Ti", "2e", 0.8387, 0.25, 0.8335], ["Mn", "2e", 0.5361, 0.25, 0.9323], ["Al", "2e", 0.1333, 0.25, 0.7368], ["Al", "2e", 0.7357, 0.25, 0.5324], ["Al", "2e", 0.9367, 0.25, 0.1327]], "relaxed_in": "r²SCAN", "before_relaxation": {"source": "a calculated one from the Alexandria database", "space_group": "P2_1/m", "cell": {"a": 7.632, "b": 4.508, "c": 9.622, "beta": 107.7}, "sites": [["Ti", "2e", 0.0461, 0.25, 0.4152], ["Ti", "2e", 0.2759, 0.25, 0.0092], ["Ti", "2e", 0.3554, 0.25, 0.32], ["Ti", "2e", 0.433, 0.25, 0.6275], ["Ti", "2e", 0.6428, 0.25, 0.1917], ["Ti", "2e", 0.8188, 0.25, 0.8169], ["Mn", "2e", 0.5431, 0.25, 0.9037], ["Al", "2e", 0.1264, 0.25, 0.7175], ["Al", "2e", 0.7297, 0.25, 0.5171], ["Al", "2e", 0.9647, 0.25, 0.1141]]}}, "values": {"formation_energy_eV_per_atom": -0.292, "energy_above_hull_meV_per_atom": 62, "cohesive_energy_eV_per_atom": 4.5, "band_gap_eV": 0.0, "states_at_fermi_level_per_eV_per_atom": 0.68, "unenhanced_sommerfeld_coefficient_mJ_per_K2_per_mol_of_atoms": 1.6, "density_g_per_cm3": 4.31, "volume_Å3_per_atom": 16.31, "magnetic_order": "antiferromagnetic", "kind_of_order_is_decided_in_this_method": true, "net_moment_μB_per_formula_unit": 0.0, "dimensions_of_bonding": 3, "is_polar": false, "nearest_neighbours_Å": {"Ti–Mn": 2.75, "Ti–Ti": 2.76, "Ti–Al": 2.79}, "neighbours": {"Ti1": "7 Al at 2.80 to 2.92 Å and 5 Ti at 2.84 to 2.93 Å [anticuboctahedron]", "Ti2 and Ti5": "3 Mn at 2.76 to 2.81 Å, 4 Al at 2.79 to 2.95 Å and 5 Ti at 2.80 to 2.97 Å [anticuboctahedron]", "Ti3": "8 Ti at 2.76 to 2.95 Å and 4 Al (1 at 2.79, 2 at 2.81 and 1 at 2.98 Å) [anticuboctahedron]", "Ti4": "1 Mn at 2.75 Å, 7 Ti at 2.76 to 2.92 Å and 4 Al (2 at 2.84, 1 at 2.87 and 1 at 2.94 Å) [anticuboctahedron]", "Ti6": "5 Al (1 at 2.80, 2 at 2.81 and 2 at 2.82 Å), 6 Ti at 2.88 to 2.97 Å and 1 Mn at 2.89 Å [anticuboctahedron]", "Mn": "8 Ti at 2.75 to 2.89 Å, 2 Mn at 2.85 Å and 2 Al at 2.90 Å [anticuboctahedron]", "Al1": "8 Ti at 2.79 to 2.87 Å, 3 Al (2 at 2.82 and 1 at 2.89 Å) and 1 Mn at 2.90 Å [anticuboctahedron]", "Al2": "11 Ti at 2.79 to 2.94 Å and 1 Al at 2.89 Å [anticuboctahedron]", "Al3": "9 Ti at 2.80 to 2.98 Å, 2 Al at 2.82 Å and 1 Mn at 2.90 Å [anticuboctahedron]"}, "lowest_mixture_of_other_formulas": [{"formula": "Ti3Al", "space_group": "P6_3/mmc", "share_of_atoms": 0.4, "formation_energy_eV_per_atom": -0.296, "structure_is_from": "the Materials Project"}, {"formula": "Ti2MnAl", "space_group": "F-43m", "share_of_atoms": 0.4, "formation_energy_eV_per_atom": -0.368, "structure_is_from": "the Materials Project"}, {"formula": "TiAl", "space_group": "P4/mmm", "share_of_atoms": 0.2, "formation_energy_eV_per_atom": -0.444, "structure_is_from": "the Materials Project"}], "energy_above_that_mixture_meV_per_atom": 62}, "run_times": {"relaxation_and_ground_state": ["The learned potential PET-OMat, first guess at the structure, which DFT may not use (20 atoms): 9 s on 4 vCPUs (AMD EPYC).", "r²SCAN single point (20 atoms, 36 k-points, spin-polarised): 99 s on 4 vCPUs (Intel Xeon).", "r²SCAN single point, 87 runs: from 12 s (20 atoms, 144 k-points, light settings) to 5.7 min (40 atoms, 75 k-points, spin-polarised, light settings) on 16 vCPUs, summing to 1.8 h.", "r²SCAN relaxation, 10 runs (spin-polarised): from 57 s (20 atoms, 120 k-points, 2 steps) to 3.9 min (20 atoms, 120 k-points, 6 steps) on 16 vCPUs, summing to 23 min.", "r²SCAN single point, 16 runs (20 atoms, spin-polarised, light settings): from 65 s to 9.1 min (both of those: 144 k-points) on 16 vCPUs, summing to 57 min.", "r²SCAN single point with band energies (40 atoms, 144 k-points, bands at 136 k-points, spin-polarised): 4.1 min on 16 vCPUs (Intel Xeon).", "Together these used 52 vCPU-hours."]}}